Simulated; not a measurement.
{"formula": "NaLuS2", "space_group": "R-3m", "property": "a U for most anions' p and metals' d shells, and the gap", "method": {"name": "ACBN0, starting from the crystal as relaxed in r²SCAN", "program": "Octopus 16.4; Quantum ESPRESSO 7.5", "run_in": "PBEsol+U by ACBN0", "as_run": ["Octopus calculated a U, less its J, for each shell below, from its own orbitals and occupations by ACBN0, self-consistently in PBEsol, without spin or spin–orbit coupling and with no atom moved."], "by_quantity": ["band gap: PBEsol with ACBN0's U's"], "in_general": "ACBN0 gives most anions' p shells and most metals' filled or filling d shells a U, from their Hartree–Fock energy, self-consistently in PBEsol without spin–orbit coupling. Its orbitals aren't orthogonalised, which can change gaps by 1 eV. A magnet starts from its ground state's order, and its orbitals' states aren't searched. On 67 crystals, four magnetic, our tests missed measured gaps by 0.5 eV on average, and by up to 2.4. Octopus calculates the U's and the bands, and Quantum ESPRESSO checks the gap with the same U's. Our own scripts read the gaps from them."}, "notes": ["Octopus calculated a U, less its J, for each shell below, from its own orbitals and occupations by ACBN0, self-consistently in PBEsol, without spin or spin–orbit coupling and with no atom moved.", "Hubbard U: S 3p 5.52 eV. No other shell gets one. A state counts towards a U by its share on that shell, so the U is smaller, often by half, where the shell's band mixes with another.", "The band edges were sought on the k-mesh, and at the ground state's own edges and nearest valleys.", "The 4f electrons of Lu are held in the core, so their levels are left out of the gap.", "The pseudopotential of Lu was made with PBE."], "values": {"band_gap_by_ACBN0_in_eV": 3.7, "mean_U_of_the_most_electronegative_anion's_p_shell_by_ACBN0_in_eV": 5.5}, "structure": {"cell": {"a": 3.886, "c": 19.825}, "sites": [["Na", "3a", 0, 0, 0], ["Lu", "3b", 0, 0, 0.5], ["S", "6c", 0, 0, 0.2414]], "relaxed_in": "r²SCAN", "starting_structure": "a measured one from the Crystallography Open Database"}, "notes_on_the_results": {"notes": ["Band gap: those U's give 3.70 eV (Quantum ESPRESSO, which checks it, gives 3.74 eV). It is indirect, and the least direct one is 4.99 eV. In plain PBEsol, on the same structure, the gap is 2.27 eV."]}, "run_times": {"this_calculation": ["Octopus, PBEsol ACBN0 self-consistent DFT+U ground state with a second run without U (4 atoms, 32 k-points, 24×42×24 real-space grid): 85 s on 16 vCPUs (AMD EPYC)."]}}